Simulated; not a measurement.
{"formula": "Sr6In2P", "space_group": "P2_1/c", "property": "electric field gradients and quadrupole couplings", "method": {"name": "r²SCAN", "program": "dft", "known_error": "These runs use the DFT code's usual PAW data, as the ground state did."}, "notes": ["The gradients are for atoms at rest. Vzz is the tensor's principal value of largest size. A coupling is the size of eQVzz/h, for the isotope's tabulated quadrupole moment Q (Stone, IAEA, INDC(NDS)-0833, 2021). A site's number counts its element's sites in the structure's order.", "Spin–orbit coupling is left out, which can move the gradients at and beside In. In our tests it moved some heavy elements' by next to nothing, and Bi's in Bi₂Se₃ by over half.", "The gradients are those of the magnetic state, whose order, uneven filling of the orbitals or slight distortion can give a site a gradient or an asymmetry that the structure's symmetry forbids. Where it makes a site's atoms differ, the largest is given. An NQR line leaves out the hyperfine field of that order, which would split it."], "caution": "Some of these results are doubtful; see the notes after them.", "structure": {"cell": {"a": 7.546, "b": 10.65, "c": 10.919, "beta": 124.01}, "sites": [["Sr", "4e", 0.1821, 0.0376, 0.3167], ["Sr", "4e", 0.2075, 0.7503, 0.0702], ["Sr", "4e", 0.3589, 0.1358, 0.0333], ["In", "4e", 0.2721, 0.0735, 0.6741], ["P", "2a", 0, 0, 0]], "relaxed_in": "r²SCAN", "starting_structure": "a calculated one from the Alexandria database"}, "values": {"sites": {"Sr1": {"Vzz_1e21_V_per_m2": -9.46, "asymmetry": 0.61, "isotope": "87Sr", "quadrupole_coupling_size_MHz": 69.8, "highest_NQR_line_MHz": 11.3}, "Sr2": {"Vzz_1e21_V_per_m2": -8.69, "asymmetry": 0.69, "isotope": "87Sr", "quadrupole_coupling_size_MHz": 64.1, "highest_NQR_line_MHz": 10.3}, "Sr3": {"Vzz_1e21_V_per_m2": -4.73, "asymmetry": 0.09, "isotope": "87Sr", "quadrupole_coupling_size_MHz": 34.9, "highest_NQR_line_MHz": 5.81}, "In": {"Vzz_1e21_V_per_m2": 12.0, "asymmetry": 0.78, "Vzz_axis": "towards a neighbouring Sr", "isotope": "115In", "quadrupole_coupling_size_MHz": 225, "highest_NQR_line_MHz": 35.5}, "P": {"Vzz_1e21_V_per_m2": -1.21, "asymmetry": 0.42}}}, "ground_state": {"method": "r²SCAN", "program": "dft", "energy_above_hull_meV_per_atom": 67, "magnetic_order": "ferromagnetic", "kind_of_order_is_decided_in_this_method": false}, "notes_on_the_results": {"notes": ["At Sr1, Sr2, Sr3 and P, a coarser mesh of k-points may change the gradient by up to a quarter, or by 0.04 × 10²¹ V/m² where it is small.", "The remaining notes are on the crystal's structure and ground state.", "DFT often gives a metal weak moments that the real one lacks, so this one's may not be real."]}, "run_times": {"this_property": ["r²SCAN single point with electric field gradients (18 atoms, 240 k-points, spin-polarised): 1.9 min on 16 vCPUs (Intel Xeon).", "r²SCAN single point with electric field gradients on a coarser k-mesh as a check (18 atoms, 120 k-points, spin-polarised): 82 s on 16 vCPUs (Intel Xeon).", "Together these used 51 vCPU-minutes."]}}